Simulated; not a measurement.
{"formula": "NaNdS2", "space_group": "R-3m", "property": "orbital make-up of the electronic states", "method": {"name": "r²SCAN, with Löwdin's projections of the states", "program": "our DFT code", "known_error": "In our tests on 61 crystals, our DFT code and VASP agreed within 0.05 eV on a centre and 1 point on a share nine times in ten, but another choice of orbitals often changes a share by 10 to 60% of itself, and typically moves a centre by 0.1 eV, or by 0.3 for an early metal's d and 0.7 for a metal's p."}, "notes": ["Our DFT code projects the states on free atoms' orbitals, made orthogonal by Löwdin's method, and our own script averages over energy, so counts and shares are approximate.", "A shell's centre is the mean energy of the middle 80% of its filled states, over all its element's atoms, and its marks are the means around their 10% and 90% points. Its count includes its share of the bonds, so a formally empty shell has one too.", "Energies are from the valence-band top, and states are counted down to −17 eV. A shell may have gaps between its marks, so its centre is a mean and needn't be a level. Weight in a distant band can pull a mark far out, and the centre too.", "The shares of the highest filled and the lowest empty state are means over any states that are degenerate with them. Those within 0.3 eV can differ, since a flatter band nearby can outweigh that state.", "The rest of the states lies in shells that aren't named, such as most elements' outer s, or in no orbital, as between the atoms. Most metals' empty p shells aren't projected on, so their neighbours' counts and shares take in part of that weight.", "The d shell of Nd is wide enough to take in part of the neighbours' states, so its weight in the filled states can be too high.", "The remaining notes are on the crystal's structure and ground state.", "Nd is calculated as trivalent, with its 4f electrons held in the core, so their moment and levels are left out. Its PAW file is pslibrary's, regenerated with an added f projector that was set by agreement with VASP.", "The gap in r²SCAN is usually too narrow, but the 4f levels that are left out, above all Pr's and Tb's, can really lie inside a wide gap, and make the real one narrower still."], "caution": "The crystal's structure or ground state is in some doubt; see the notes after the results.", "values": {"filled_shells": {"Nd 5d": {"electrons_per_atom": 1.8, "centre_eV": null, "lower_mark_eV": null, "upper_mark_eV": -1.0}, "S 3p": {"electrons_per_atom": 4.9, "centre_eV": -1.31, "lower_mark_eV": -2.3, "upper_mark_eV": -0.4}}, "shares_within_0.3_eV_of_the_valence_band_top_percent": {"S 3p": 96, "Nd 5d": 2, "the rest": 2}, "shares_within_0.3_eV_of_the_conduction_band_bottom_percent": {"Nd 5d": 80, "S 3p": 10, "the rest": 10}, "shares_of_the_highest_filled_state_percent": {"S 3p": 98, "the rest": 2}, "shares_of_the_lowest_empty_state_percent": {"Nd 5d": 82, "S 3p": 9, "the rest": 10}}, "structure": {"cell": {"a": 4.123, "c": 19.941}, "sites": [["Na", "3a", 0, 0, 0], ["Nd", "3b", 0, 0, 0.5], ["S", "6c", 0, 0, 0.2452]], "relaxed_in": "r²SCAN", "starting_structure": "a calculated one from the Materials Project"}, "ground_state": {"method": "r²SCAN", "program": "our DFT code", "energy_above_hull_meV_per_atom": 0, "magnetic_order_without_4f_moments": "none"}, "notes_on_the_results": {"notes": ["Part of Nd 5d lies far down, among the s bands, which pull its lower mark down to −10.3 eV, and can pull its centre too, which comes out at −2.53 eV, so neither is given as a value.", "The remaining notes are on the crystal's structure and ground state.", "Only estimates put some other structures of this formula higher, so one may still be lower. They rest partly on a stored DFT result in VASP's r²SCAN, shifted by a fit to the scale of our DFT code's r²SCAN, and partly on a structure that a learned potential relaxed, and DFT didn't."]}, "run_times": {"this_property": ["Our DFT code, r²SCAN single point with density of states (4 atoms, 7×7×7 k-mesh, 16×16×16 k-mesh for the density of states): 21 s on 4 vCPUs (AMD EPYC)."]}}